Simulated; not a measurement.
{"formula": "RbSrTaO4", "space_group": "P2_1/m", "property": "spin–orbit splittings at the band edges", "method": {"name": "r²SCAN with spin–orbit coupling", "program": "dft", "known_error": "In our tests on 11 semiconductors with no atom heavier than tellurium, r²SCAN's split-off energies were typically 5% under the measured ones (in Carrier and Wei, arXiv:cond-mat/0403409), while its gaps are usually too narrow, and its spin splittings have had only one test against measurement (Sakano et al., arXiv:1205.3005)."}, "notes": ["The bands, and so the gap, were made self-consistent with spin–orbit coupling, with no atom moved.", "The crystal has an inversion, which with time reversal keeps every level twofold, so no band's spins are split.", "Coordinates of k are in the reciprocal axes of the conventional cell.", "The remaining notes are on the crystal's structure and ground state.", "In a wide-gap oxide of Ti, V, Nb, Ta, Mo or W, the gap in r²SCAN is typically 0 to 15% below the measured edge of absorption, by our tests."], "structure": {"cell": {"a": 6.407, "b": 6.32, "c": 7.631, "beta": 105.38}, "sites": [["Rb", "2e", 0.2007, 0.25, 0.4252], ["Sr", "2e", 0.3032, 0.25, 0.9465], ["Ta", "2e", 0.7718, 0.25, 0.8379], ["O", "2e", 0.9617, 0.25, 0.0646], ["O", "2e", 0.9517, 0.25, 0.6835], ["O", "4f", 0.4183, 0.5225, 0.1825]], "relaxed_in": "r²SCAN", "starting_structure": "a calculated one from the Alexandria database"}, "values": {"r²SCAN_gap_without_the_coupling_eV": 4.64, "r²SCAN_gap_with_the_coupling_eV": 4.63, "valence_top_at": "near k = (0.33, 0, −0.08)", "conduction_bottom_at": "Γ", "valence_spin_splitting_meV": 0, "valence_spin_splitting_coefficient_α_eV_Å": 0, "conduction_spin_splitting_meV": 0, "conduction_spin_splitting_coefficient_α_eV_Å": 0}, "ground_state": {"method": "r²SCAN", "program": "dft", "energy_above_hull_meV_per_atom": 128, "magnetic_order": "none"}, "notes_on_the_results": {"notes": ["Without the coupling, neither edge is a threefold level that lies clear of the other bands, so no split-off energy is given."]}, "run_times": {"this_property": ["r²SCAN+SOC single point with band energies (14 atoms, 30 k-points, with a search for the band edges over many further k-points): 17 s on 16 vCPUs (Intel Xeon)."]}}